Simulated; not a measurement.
{"formula": "NaSm2IrO6", "space_group": "P2_1/c", "property": "refractive index and optical absorption", "method": {"name": "r²SCAN by independent particles, moved to HSE06's gap, without excitons, local fields, phonons or spin–orbit coupling", "program": "our DFT code", "known_error": "We have no test on magnets or with 4f electrons held in the core, and in our tests on 54 other crystals with direct gaps over 1.2 eV, it missed the refractive index measured below the gap by 3% on average."}, "notes": ["Spin–orbit coupling, which is left out, may change the gap and this spectrum.", "Spin–orbit coupling, which is left out, may lower the onsets.", "The onsets share the error of HSE06's gap. In our one test on a magnet of a 4d or 5d metal HSE06's gap was about 2 eV wider than the measured one, and in 44 magnetic insulators of 3d metals it missed by 0.7 eV on average.", "The remaining notes are on the crystal's structure and ground state.", "Sm is calculated as trivalent, with its 4f electrons held in the core, so their moment and levels are left out. Its PAW file is pslibrary's, regenerated with an added f projector that was set by agreement with VASP.", "Sm's empty 4f level may really lie below the conduction band, and narrow the gap.", "The ground state's values with spin–orbit coupling are our DFT code's without it, plus the changes that VASP finds in r²SCAN, since our DFT code can't add it with our PAW files that hold 4f electrons in the core.", "The magnetic orders were compared without spin–orbit coupling, which is strong on Ir, and can change which is lowest.", "r²SCAN can choose the wrong magnetic order, or give one to a crystal that really has none."], "caution": "Some of these results are doubtful; see the notes after them.", "values": {"refractive_index_at_long_wavelengths": 2.45, "electronic_permittivity": 6.01, "refractive_index_at_589_nm": 1.96, "refractive_index_at_589_nm_by_polarisation": {"at 58° from a": 0.95, "along b": 1.82, "at 25° from c": 2.72}, "birefringence_at_long_wavelengths": 0.378, "birefringence_at_589_nm": 1.765, "abbe_number": null, "onset_of_direct_absorption_at_1_per_μm_eV": 1.52, "onset_above_band_gap_eV": 0.0, "onset_of_direct_absorption_at_10_per_μm_eV": 1.56, "direct_absorption_at_589_nm_per_μm": 8.9, "efficiency_of_an_ideal_solar_cell_0.5_μm_thick_by_direct_absorption_percent": 29.0}, "structure": {"cell": {"a": 5.448, "b": 5.865, "c": 9.416, "beta": 123.02}, "sites": [["Na", "2a", 0, 0, 0], ["Sm", "4e", 0.2219, 0.0755, 0.7432], ["Ir", "2d", 0.5, 0, 0.5], ["O", "4e", 0.1446, 0.1739, 0.4447], ["O", "4e", 0.2752, 0.7203, 0.4319], ["O", "4e", 0.3878, 0.0523, 0.2633]], "relaxed_in": "r²SCAN", "starting_structure": "a measured one from the Crystallography Open Database"}, "ground_state": {"method": "r²SCAN", "program": "our DFT code", "energy_above_hull_meV_per_atom": 5, "magnetic_order_without_4f_moments": "antiferromagnetic"}, "notes_on_the_results": {"notes": ["Every transition is moved up by 1.20 eV, which makes the least direct gap 1.52 eV, as in HSE06. That is also its band gap.", "The transition across r²SCAN's least direct gap is weak: its Kane energy 2|p|²/m is 0.04 eV, as a mean over polarisations. That is summed over the 2 transitions within about 0.03 eV of the lowest. No transition at that point up to 3.0 eV higher has a mean Kane energy of 1 eV. But absorption is strong just above that gap, so the transition across the least direct gap doesn't describe the edge.", "Some polarisation reaches 1 per μm at 1.52 eV, and at 1.72 eV all of them do, a spread of 0.20 eV. The first polarisation lies at 52° from a and the last at 24° from c, 85° apart.", "Up to 9 eV, the mean ε₂, smoothed, has 5 peaks, of which the lowest in energy and the most prominent are 6.8 at 1.7 eV, 1.6 at 2.6 eV, 5.2 at 3.9 eV and 5.4 at 7.5 eV.", "Light of 589 nm lies above the direct gap, so the index there is the real part of a complex one, which we haven't tested and which can change fast with the wavelength. The mean index rises by 0.6791 from 656 to 486 nm, for an Abbe number of 1.4, which doesn't count, since the crystal absorbs at or near those wavelengths.", "Sunlight (AM1.5G) offers 28.5 mA/cm² above the band gap of 1.51 eV, of which a film 500 nm thick on a mirror, with no reflection at its front, absorbs 26.0. With only the radiative loss of a perfect absorber with that gap, a film's efficiency would be 29.0%. That is as uncertain as the absorption near the edge.", "The shift exceeds the gap that it corrects, so the strength of the absorption near the edge is uncertain. Where that absorption is strong, the index is uncertain too, even at long wavelengths. In a magnet one shift for all transitions is crude, and those within an ion's own shell, which colour many such crystals, are missing. If p, d or f levels of Ir form a band edge, spin–orbit coupling mixes them, which can brighten a weak or forbidden transition, though not one that parity forbids, and can shrink the spread between polarisations. The 4f electrons of Sm are held in the core, so every transition from or to them is missing, and the real crystal can absorb light below these onsets.", "HSE06 can hold up moments and open a false gap in a compound of a 4d or 5d metal that is really a metal, as many ruthenates and molybdates are.", "The remaining notes are on the crystal's structure and ground state.", "The ground state's band edges weren't searched for again with spin–orbit coupling, so its gap with that may be too wide.", "Without a U, the gap in r²SCAN of a compound with moments on an open d shell can be several times too narrow.", "By the formula's charges, its Ir has four 5d electrons, and in an octahedron spin–orbit coupling usually leaves such an ion with no moment (J = 0). So the real crystal may well have no moments on Ir, and no order of them. In our tests K₂OsBr₆ and Ba₂YIrO₆ kept their moments even with the coupling, though both are really non-magnetic (Warzanowski et al., doi:10.1103/PhysRevB.108.125120, 2023; and Hammerath et al., arXiv:1707.06027, 2017)."]}, "run_times": {"this_property": ["Our DFT code, HSE06 single point with band energies (40 atoms, 18 k-points, bands at 11 k-points, spin-polarised): 17 min on 32 vCPUs (AMD EPYC).", "Our DFT code, r²SCAN single point with independent-particle optics, 2 runs (40 atoms, 80 k-points, spin-polarised): 59 s (1 k-point for the optics, 106 empty bands) and 51 min (172 empty bands) on 16 vCPUs (AMD EPYC).", "Together these used 23 vCPU-hours."]}}